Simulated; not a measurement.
{"formula": "MgZrTi", "space_group": "Cmcm", "property": "magnetic ground state among collinear orders", "method": {"name": "r²SCAN", "program": "dft", "known_error": "On metals with no moment on V to Ni or in an f shell in our tests, it told rightly whether a magnet has a net moment or is an antiferromagnet in 4 of 7, gave moments to 7 of 18 that have no magnetic order, and made weak magnets' moments several times too large. Its competing phases and elements may have used any of our builds. Put on one zero, their energies agreed within 0.13 meV per atom in nine of ten, but about one magnetic run in fifty ended in another state."}, "notes": ["The moments are spins alone, and a site's is that within a sphere whose radius is about 0.4 of its atom's shortest bond."], "caution": "Some of these results are doubtful; see the notes after them.", "values": {"magnetic_order": "antiferromagnetic", "kind_of_order_is_decided_in_this_method": true, "net_moment_μB_per_formula_unit": 0.0, "site_moments_μB": {"Ti": [0.69, -0.69]}, "list_of_orders": [{"order": "the ground state's order (spins opposed in all of the Ti–Ti pairs at 2.90 Å)", "energy_meV_per_magnetic_atom": -2.8}, {"order": "no moments", "energy_meV_per_magnetic_atom": 0}]}, "structure": {"cell": {"a": 4.137, "b": 14.465, "c": 4.25}, "sites": [["Mg", "4c", 0, 0.2492, 0.25], ["Zr", "4c", 0, 0.9241, 0.25], ["Ti", "4c", 0, 0.5715, 0.25]], "relaxed_in": "r²SCAN", "starting_structure": "a calculated one from the Alexandria database"}, "ground_state": {"method": "r²SCAN", "program": "dft", "energy_above_hull_meV_per_atom": 53}, "notes_on_the_results": {"notes": ["By their coarse meshes of k-points, the list's energies can be several meV off.", "Spins are opposed in all of the Ti–Ti pairs at 2.96 Å and in all at 4.14 Å. The spins form alternating (112) layers, 1.9 Å apart. Only some starts reach its moments, and DFT often gives such a metal moments that the real one lacks, so this one's may not be real.", "This is the lowest state found from 11 collinear starts. The list's distances and energies, per Ti, are from rougher runs with fewer k-points, on the structure relaxed from parallel spins. With the two compared states relaxed and with the full k-points, this state lies 5.9 meV per Ti below the state without moments."]}}